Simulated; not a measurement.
{"formula": "TmScGe2O7", "space_group": "C2", "property": "band gap", "method": {"name": "HSE06, without phonons or spin–orbit coupling", "program": "our DFT code", "known_error": "In our tests on crystals other than halides to which it gave 4 to 6 eV, HSE06 missed 14 measured band gaps by 0.4 eV on average, nearly always too narrow, and 28 edges of absorption by as much, either way."}, "notes": ["Real 4f levels can lie within the gap, and absorb light below it.", "The remaining notes are on the crystal's structure and ground state.", "Tm is calculated as trivalent, with its 4f electrons held in the core, so their moment and levels are left out. Its PAW file is pslibrary's, regenerated with an added f projector that was set by agreement with VASP.", "Tm's empty 4f level may really lie below the conduction band, and narrow the gap."], "values": {"band_gap_eV": 5.98, "gap_type": "direct", "valence_top_at": "Γ", "conduction_bottom_at": "Γ", "least_direct_gap_eV": 5.98}, "structure": {"cell": {"a": 6.745, "b": 8.794, "c": 4.895, "beta": 101.86}, "sites": [["Tm", "2a", 0, 0, 0], ["Sc", "2a", 0, 0.6124, 0], ["Ge", "4c", 0.23, 0.2964, 0.4107], ["O", "2b", 0, 0.2446, 0.5], ["O", "4c", 0.0985, 0.8038, 0.2698], ["O", "4c", 0.2199, 0.4629, 0.2137], ["O", "4c", 0.2429, 0.6377, 0.795]], "relaxed_in": "r²SCAN", "starting_structure": "a calculated one from the Alexandria database"}, "ground_state": {"method": "r²SCAN", "program": "our DFT code", "energy_above_hull_meV_per_atom": 15, "band_gap_eV": 4.85, "magnetic_order_without_4f_moments": "none"}, "run_times": {"this_property": ["Our DFT code, HSE06 single point with band energies (11 atoms, 36 k-points, bands at 5 k-points): 41 s on 16 vCPUs (Intel Xeon)."]}}